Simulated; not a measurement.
{"formula": "BaCaSe2", "space_group": "P4/nmm", "property": "refractive index and optical absorption", "method": {"name": "r²SCAN+rVV10 by independent particles, moved to HSE06's gap, without excitons, local fields, phonons or spin–orbit coupling", "program": "dft", "known_error": "In our tests on 54 crystals with direct gaps over 1.2 eV, it missed the refractive index measured below the gap by 3% on average, while Abbe numbers were about a quarter too high, and absorption near the edge was often only half the measured."}, "notes": ["The onsets share the error of HSE06's gap. In our tests on 150 semiconductors to which it gave 1 to 4 eV, HSE06 missed the measured gap by 0.3 eV on average, and was up to about 1 eV too narrow in ionic ones.", "The remaining notes are on the crystal's structure and ground state.", "The gap in r²SCAN+rVV10 is typically 20 to 30% too narrow, by our tests."], "caution": "Some of these results are doubtful; see the notes after them.", "values": {"refractive_index_at_long_wavelengths": 2.23, "electronic_permittivity": 4.96, "refractive_index_at_589_nm": 2.35, "refractive_index_at_589_nm_by_polarisation": {"across c": 2.35, "along c": 2.36}, "birefringence_at_long_wavelengths": 0.009, "birefringence_at_589_nm": 0.013, "abbe_number": null, "onset_of_direct_absorption_at_1_per_μm_eV": 2.95, "onset_above_band_gap_eV": 0.26, "onset_of_direct_absorption_at_10_per_μm_eV": 3.51, "direct_absorption_at_589_nm_per_μm": 0, "efficiency_of_an_ideal_solar_cell_0.5_μm_thick_by_direct_absorption_percent": 4.7}, "structure": {"origin_choice": 2, "cell": {"a": 4.486, "c": 12.464}, "sites": [["Ba", "2c", 0.25, 0.25, 0.1318], ["Ca", "2c", 0.25, 0.25, 0.6178], ["Se", "2c", 0.25, 0.25, 0.3866], ["Se", "2c", 0.25, 0.25, 0.8605]], "relaxed_in": "r²SCAN+rVV10", "starting_structure": "a calculated one from the Open Quantum Materials Database"}, "ground_state": {"method": "r²SCAN+rVV10", "program": "dft", "energy_above_hull_meV_per_atom": 78, "magnetic_order": "none"}, "notes_on_the_results": {"notes": ["Every transition is moved up by 0.47 eV, which makes the least direct gap 2.69 eV, as in HSE06. That is also its band gap.", "The transition across r²SCAN+rVV10's least direct gap, at Γ, is forbidden or nearly so: its Kane energy 2|p|²/m is under 0.01 eV. The first transition at that point whose mean Kane energy is 1 eV or more lies 0.25 eV higher.", "Some polarisation reaches 1 per μm at 2.94 eV, and at 3.11 eV all of them do, a spread of 0.17 eV. By axis, it is first reached at 2.94 eV across c and 3.11 eV along c.", "Up to 10 eV, the mean ε₂, smoothed by 0.1 eV, has a peak of 7.8 at 6.9 eV.", "The mean index rises by 0.1153 from 656 to 486 nm, for an Abbe number of 11.7, which doesn't count, since the crystal absorbs at or near those wavelengths.", "Sunlight (AM1.5G) offers 4.1 mA/cm² above the band gap of 2.69 eV, of which a film 500 nm thick on a mirror, with no reflection at its front, absorbs 2.2. With only the radiative loss of a perfect absorber with that gap, a film's efficiency would be 4.7%.", "Spin–orbit coupling, which is left out, narrows the least direct gap by 0.14 eV, and may move the onsets by as much."]}, "run_times": {"this_property": ["HSE06 single point with band energies (8 atoms, 36 k-points, bands at 4 k-points): 12 s on 16 vCPUs (AMD EPYC).", "r²SCAN+rVV10 single point with independent-particle optics (8 atoms, 100 k-points, 50-point k-mesh for the optics, 117 bands, k·p interpolation between the k-points): 30 s on 4 vCPUs (AMD EPYC).", "r²SCAN+rVV10 single point with independent-particle optics (8 atoms, 100 k-points, 1 k-point for the optics, 36 empty bands): 12 s on 4 vCPUs (AMD EPYC).", "Together these used 6.0 vCPU-minutes."]}}